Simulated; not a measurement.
{"formula": "TiPN3", "space_group": "P-1", "property": "band gap", "method": {"name": "HSE06, without phonons or spin–orbit coupling, but for the values that name the coupling", "program": "dft", "known_error": "In our tests on 150 semiconductors to which it gave 1 to 4 eV, HSE06 missed the measured gap by 0.3 eV on average, and was up to about 1 eV too narrow in ionic ones."}, "notes": ["HSE06's band edges were sought on its k-mesh, at points where the ground state's bands lie at or near their edges, and where its own levels pointed to a narrower gap. So a place that symmetry doesn't fix is usually taken from those bands, and is only rough.", "Coordinates of k are in the reciprocal axes of the conventional cell."], "caution": "The crystal's structure or ground state is in some doubt; see the notes after the results.", "values": {"band_gap_eV": 1.64, "gap_type": "indirect", "valence_top_at": "near k = (0.13, 0.47, −0.53)", "conduction_bottom_at": "zone-boundary point k = (0, 0, 0.5)", "least_direct_gap_eV": 2.17, "least_direct_gap_at": "Γ", "band_gap_with_spin_orbit_eV": 1.64}, "structure": {"cell": {"a": 2.851, "b": 5.626, "c": 6.397, "alpha": 100.5, "beta": 102.76, "gamma": 90.84}, "sites": [["Ti", "2i", 0.187, 0.3067, 0.3182], ["P", "2i", 0.4204, 0.2132, 0.8234], ["N", "2i", 0.0048, 0.7469, 0.0305], ["N", "2i", 0.3463, 0.4125, 0.6608], ["N", "2i", 0.3568, 0.9314, 0.6971]], "relaxed_in": "r²SCAN", "starting_structure": "a calculated one from the Alexandria database"}, "ground_state": {"method": "r²SCAN", "program": "dft", "energy_above_hull_meV_per_atom": 109, "band_gap_eV": 0.86, "magnetic_order": "none"}, "notes_on_the_results": {"notes": ["Spin–orbit coupling doesn't change the gap in r²SCAN on this structure, and so is taken not to change HSE06's.", "The remaining notes are on the crystal's structure and ground state.", "The crystal lies 109 meV per atom above another structure of this formula, one from our own calculations in space group C2/c."]}, "run_times": {"this_property": ["HSE06 single point with band energies (10 atoms, 180 k-points, bands at 6 k-points): 23 s on 16 vCPUs (Intel Xeon).", "r²SCAN+SOC single point with band energies (10 atoms, 160 k-points, with a search for the band edges over many further k-points): 16 s on 16 vCPUs (Intel Xeon).", "Together these used 10 vCPU-minutes.", "Of these, the runs added for a study of the band edges with spin–orbit coupling (methods run: r²SCAN+SOC) used 4.3 vCPU-minutes.", "A calculation may also rest on runs that weren't added for it."]}}